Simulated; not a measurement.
{"formula": "Ir", "space_group": "Fm-3m", "property": "dilute substitutional solute", "of": {"solute": "Ti"}, "method": {"name": "r²SCAN supercell, relaxed in a fixed cell and corrected for its strain", "program": "dft", "known_error": "In pure non-magnetic metals, plain r²SCAN missed 22 measured heats of solution by 0.13 eV on average and up to 0.5, 32 changes of volume by 0.6 Å³ and up to 3.8, with transition metals' the worst, and 18 bindings with a vacancy by 0.07 eV and up to 0.2, and all three heats at saturation were 0.3 to 0.7 eV too high."}, "notes": ["One atom of Ti took the place of one of Ir in a supercell of 48 atoms that repeats every 9.4 Å, and the atoms were relaxed in the fixed cell.", "No site between the atoms was calculated. Each relaxation kept its starting symmetry, so a lower form with less would have been missed. Zero-point motion and the entropy of vibrations are left out.", "The values leave out spin–orbit coupling."], "caution": "The crystal's structure or ground state is in some doubt; see the notes after the results.", "structure": {"cell": {"a": 3.844}, "sites": [["Ir", "4a", 0, 0, 0]], "relaxed_in": "r²SCAN", "starting_structure": "a measured one from the Crystallography Open Database"}, "values": {"replaces": "Ir", "heat_of_solution_from_its_element_eV": -2.92, "heat_of_solution_at_saturation_eV": 0.36, "change_of_volume_Å3_per_solute_atom": 0.3, "strongest_binding_with_a_neighbouring_vacancy_eV": -0.31}, "ground_state": {"method": "r²SCAN", "program": "dft", "energy_above_hull_meV_per_atom": 0, "magnetic_order": "none"}, "notes_on_the_results": {"notes": ["Its heat of solution is −2.92 eV, counted from ω-Ti (space group P6/mmm, lower in r²SCAN than its usual form), so dissolving it gives off heat. At saturation the heat is 0.36 eV, with a chemical potential, counted from the element at 0 K, of −3.28 eV for Ti, in equilibrium with solid TiIr₇ from Alexandria. That heat depends on how stable solid TiIr₇ really is, for which only a predicted structure was used. The higher that is, the less dissolves.", "Relaxing moves the nearest atoms: 12 Ir by 0.02 Å inwards on average. By the cell's stress and the host's bulk modulus, each atom of Ti would swell the crystal by 0.3 Å³, or 2% of a mean atom's volume. The Ti has next to no moment.", "Its binding energy with a vacancy of Ir at 2.72 Å is −0.31 eV, so they repel. There the Ti moves 0.09 Å towards the empty site. That is counted from the solute and the vacancy in cells of their own, with every cell corrected for its strain.", "The remaining notes are on the crystal's structure and ground state.", "Learned potentials relaxed some other structures of this formula and put them higher, and DFT didn't calculate them, so one may still be lower."]}, "run_times": {"this_property": ["Choice of a supercell: 4 s on 16 vCPUs (AMD EPYC).", "r²SCAN single point, 3 runs (1 atom, 10,368 k-points): 27 to 28 s each on 4 vCPUs (AMD EPYC), summing to 82 s.", "r²SCAN single point, 7 runs: from 39 s (48 atoms, 3×3×3 k-mesh, spin-polarised) to 4.7 min (47 atoms, 6×6×6 k-mesh) on 16 vCPUs (AMD EPYC), summing to 15 min.", "r²SCAN relaxation in a fixed cell, 6 runs (3×3×3 k-mesh): from 30 s to 79 s (both of those: 47 atoms, 5 steps) on 16 vCPUs (AMD EPYC), summing to 4.6 min.", "Together these used 5.3 vCPU-hours.", "Its runs, timed or not, include those on the perfect crystal, but not any shared ones behind its elements' energies and its competing phases."]}}